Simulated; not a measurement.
{"formula": "BaNb10SiO19", "space_group": "P6_3", "property": "relaxed structure and formation energy", "method": {"name": "r²SCAN", "program": "dft", "known_error": "On oxides and halides in our tests, it missed measured formation enthalpies by 0.07 eV per atom and volumes by 1% on average. Its competing phases and elements may have used any of our builds. Put on one zero, their energies agreed within 0.13 meV per atom in nine of ten, but about one magnetic run in fifty ended in another state."}, "notes": ["A learned potential took the relaxation's first steps, and DFT finished it. No distortion of lower symmetry was looked for, except any that an order of spins or orbitals brings, so the crystal may be unstable against one.", "The hull is built from a list of measured and predicted phases of these elements, in the same method. Most of those were relaxed by a learned potential and then loosely by DFT, which in a few left the potential's cell as it was.", "In our tests the cohesive energies of 22 transition metals missed by 0.4 eV per atom on average, and a compound carries its elements' errors in proportion.", "A label such as Nb1 counts that element's sites, in the structure's order.", "The formation energy is relative to bcc Ba, bcc Nb, diamond Si and O₂ molecules.", "Our list of phases has no other structure of this formula, so none was compared.", "Its gap is called direct or indirect in the zone of the magnetic cell, which is twice as large as the crystal's primitive cell and folds its bands.", "r²SCAN can choose the wrong magnetic order, or give one to a crystal that really has none."], "caution": "Some of these results are doubtful; see the notes after them.", "structure": {"cell": {"a": 7.772, "c": 14.521}, "sites": [["Ba", "2b", "1/3", "2/3", -0.0004], ["Nb", "2b", "1/3", "2/3", 0.2595], ["Nb", "6c", 0.0464, 0.8195, 0.4182], ["Nb", "6c", 0.1145, 0.639, 0.7528], ["Nb", "6c", 0.1368, 0.4503, 0.5917], ["Si", "2a", 0, 0, 0.2012], ["O", "2a", 0, 0, 0.3148], ["O", "6c", 0.0503, 0.7923, 0.9927], ["O", "6c", 0.079, 0.8508, 0.6716], ["O", "6c", 0.0953, 0.6427, 0.5101], ["O", "6c", 0.1001, 0.592, 0.1721], ["O", "6c", 0.1338, 0.4355, 0.839], ["O", "6c", 0.1587, 0.4245, 0.3292]], "relaxed_in": "r²SCAN", "before_relaxation": {"source": "a calculated one from the Materials Project", "space_group": "P6_3", "cell": {"a": 7.829, "c": 14.635}, "sites": [["Ba", "2b", "1/3", "2/3", 0], ["Nb", "2b", "1/3", "2/3", 0.2597], ["Nb", "6c", 0.0462, 0.8191, 0.4181], ["Nb", "6c", 0.1142, 0.6386, 0.7524], ["Nb", "6c", 0.1372, 0.4498, 0.5918], ["Si", "2a", 0, 0, 0.2014], ["O", "2a", 0, 0, 0.3142], ["O", "6c", 0.0507, 0.7919, 0.9927], ["O", "6c", 0.0779, 0.8511, 0.6718], ["O", "6c", 0.0943, 0.6415, 0.5101], ["O", "6c", 0.1004, 0.5932, 0.1719], ["O", "6c", 0.1338, 0.4356, 0.8389], ["O", "6c", 0.1579, 0.4239, 0.3294]]}}, "values": {"formation_energy_eV_per_atom": -2.78, "energy_above_hull_meV_per_atom": 0, "cohesive_energy_eV_per_atom": 6.81, "band_gap_eV": 0.59, "gap_is_direct": true, "least_direct_gap_eV": 0.59, "density_g_per_cm3": 6.11, "volume_Å3_per_atom": 12.25, "magnetic_order": "antiferromagnetic", "kind_of_order_is_decided_in_this_method": true, "net_moment_μB_per_formula_unit": 0.0, "dimensions_of_bonding": 3, "is_polar": true, "nearest_neighbours_Å": {"Si–O": 1.62, "Nb–O": 1.96, "Ba–O": 2.82}, "neighbours": {"Ba": "12 O at 2.82 to 2.98 Å [BaO₁₂ cuboctahedron]", "Nb1": "6 O (3 at 1.96 and 3 at 2.04 Å) [NbO₆ octahedron, angles 86 to 96°]", "Nb2": "6 O at 2.04 to 2.20 Å and 2 Nb at 2.80 Å [NbO₆ octahedron, angles 83 to 102°]", "Nb3 and Nb4": "5 O at 2.06 to 2.24 Å and 4 Nb at 2.78 to 2.87 Å [NbO₅ square pyramid]", "Si": "4 O (3 at 1.62 and 1 at 1.65 Å) [SiO₄ tetrahedron, angles 105 to 113°]", "O1": "1 Si at 1.65 Å and 3 Nb at 2.20 Å", "O2": "3 Nb (1 at 2.04, 1 at 2.06 and 1 at 2.24 Å) and 1 Ba at 2.82 Å", "O3": "1 Si at 1.62 Å and 2 Nb at 2.12 and 2.15 Å", "O4, O5 and O6": "3 Nb at 2.04 to 2.11 Å and 1 Ba at 2.88 to 2.98 Å", "O7": "3 Nb (1 at 1.96, 1 at 2.08 and 1 at 2.22 Å)"}, "shortest_distances_of_other_pairs_Å": {"Nb–Si": 3.42, "Ba–Nb": 3.56}, "lowest_mixture_of_other_formulas": [{"formula": "BaNb8O14", "space_group": "Pbam", "share_of_atoms": 0.742, "formation_energy_eV_per_atom": -2.779, "structure_is_from": "the Materials Project"}, {"formula": "Nb2O3", "space_group": "R-3", "share_of_atoms": 0.161, "formation_energy_eV_per_atom": -2.586, "structure_is_by_analogy": true}, {"formula": "SiO2", "space_group": "P3_221", "share_of_atoms": 0.097, "formation_energy_eV_per_atom": -3.021, "structure_is_from": "the Materials Project"}], "energy_above_that_mixture_meV_per_atom": -8}, "notes_on_the_results": {"notes": ["Through its 12 O, Ba shares faces with 7 Nb, edges with 3 Nb, and corners with 9 Nb. Through its 5 to 6 O, each Nb shares a face with 0 to 1 Ba, edges with 0 to 1 Ba and 1 to 3 Nb, and corners with 0 to 1 Ba, 6 to 7 Nb (Nb–O–Nb 84 to 175°) and 0 to 1 Si. Through its 4 O, Si shares corners with 9 Nb.", "The relaxed crystal is itself among the listed phases, one from the Materials Project, and the Materials Project or the COD lists a sample in its space group.", "Where a spin is spread over several atoms, as here, the gap in r²SCAN was typically about half of HSE06's in our tests."]}, "run_times": {"relaxation_and_ground_state": ["The learned potential PET-MAD, first guess at the structure, which DFT may not use (62 atoms): 24 s on 4 vCPUs (AMD EPYC).", "r²SCAN single point, 17 runs: from 15 s (62 atoms, 32 k-points, light settings) to 9.3 min (124 atoms, 54 k-points, spin-polarised) on 16 vCPUs (AMD EPYC), summing to 39 min.", "r²SCAN relaxation (62 atoms, 32 k-points, spin-polarised, 9 steps): 1.7 min on 16 vCPUs (AMD EPYC).", "r²SCAN single point with band energies, 3 runs (124 atoms, 54 k-points, spin-polarised): from 8.7 min (bands at 10 k-points) to 20 min (bands at 64 k-points) on 16 vCPUs (AMD EPYC), summing to 39 min.", "Together these used 21 vCPU-hours."]}}